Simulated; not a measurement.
{"formula": "MgMnSe2", "space_group": "P-4m2", "property": "lattice thermal conductivity", "of": {"temperature_K": 300}, "method": {"name": "the phonons' Boltzmann equation with three-phonon, four-phonon and isotope scattering but none by spins, and wave-like tunnelling between branches, on forces from r²SCAN+rVV10", "program": "The DFT code, phono3py 4.13 and FourPhonon 1.3, with our own scripts for the force constants", "known_error": "In our test of r²SCAN near 300 K on 44 crystals that are bonded in three dimensions, it lay typically 13% above single crystals' measured values and 50% above polycrystals', and one in ten was off by a factor of 2. None of those was a metal or a magnet, or held hydrogen."}, "notes": ["The conductivity is a mean over directions, for the perfect lattice as it is at 0 K, whether or not that survives to this temperature.", "The force constants were fitted to the forces in 90 randomly displaced supercells, with Born charges found by perturbation theory with PBEsol+U, on the crystal as relaxed in that, with a U of 3.9 eV on Mn.", "The forces are those of the antiferromagnetic state that was calculated, at 0 K. Heat that the spins carry is left out, and so is their scattering of phonons. That scattering would lower the lattice's part, above all where the spins are disordered. In our test at 300 K, MnF₂, MnO and MnTe, and NiO and Fe₂O₃ with a U, came out at 0.7 to 1.4 times their measured conductivities, but Cr₂O₃ at 3.4 times.", "The strongest bonds set the cubic forces' share, which says little of a loosely held atom.", "The carriers' medians are weighted by the heat that each mode carries, and that of the free path needn't be the product of the other two. These medians follow whichever modes still carry the heat, so more scattering can raise them.", "Branches are counted from the lowest at each wavevector.", "The phonons' mesh has 3,757 wavevectors, and a listed mode's share of the heat is that of all its equivalent wavevectors together. The modes nearest Γ also stand for the longer waves that the mesh misses, so their shares, and those of the lowest frequencies, depend on the mesh. The four-phonon rates are sampled at random, so the lifetime and share of a mode that is scattered mostly that way can be far off.", "The grains' walls are taken to scatter every phonon. The values by axis within one grain include tunnelling.", "The crystal is taken as perfectly ordered, and any mixing of its elements on one kind of site, as in a solid solution, would usually lower the conductivity, and greatly if their masses differ widely.", "The heat capacity and the diffusivity too are the vibrations' alone.", "Wavevectors q are in the reciprocal axes of the conventional cell.", "The remaining notes are on the crystal's structure and ground state.", "Without a U, the gap in r²SCAN+rVV10 of a compound with moments on an open d shell can be several times too narrow.", "r²SCAN+rVV10 can choose the wrong magnetic order, or give one to a crystal that really has none."], "structure": {"cell": {"a": 4.152, "c": 5.878}, "sites": [["Mg", "1a", 0, 0, 0], ["Mn", "1c", 0.5, 0.5, 0.5], ["Se", "2g", 0, 0.5, 0.255]], "relaxed_in": "r²SCAN+rVV10", "starting_structure": "a calculated one, made by putting other elements into a structure from the Materials Project or the Crystallography Open Database and relaxing it with the learned potential PET-OMat"}, "values": {"conductivity_W_per_m_K": 13, "isotopically_pure_conductivity_W_per_m_K": 14, "conductivity_in_100_nm_grains_W_per_m_K": 6.0, "conductivity_by_axis_within_one_100_nm_grain_W_per_m_K": {"a": 6.2, "b": 6.2, "c": 5.6}, "frequency_below_which_heat_is_carried_in_100_nm_grains_cm-1": {"50%": 56, "90%": 112}, "percent_of_heat_by_the_lowest_three_branches_in_100_nm_grains": 70, "lattice_thermal_diffusivity_mm2_per_s": 8.8, "isochoric_heat_capacity_MJ_per_m3_K": 1.52, "heat_carriers": {"median_free_path_nm": 160, "median_speed_km_per_s": 2.3, "median_lifetime_ps": 69, "percent_of_heat_capacity_that_carries_half_the_heat": 1.2}, "frequency_below_which_heat_is_carried_cm-1": {"50%": 39, "90%": 86}, "percent_of_heat_by_frequency_cm-1": {"0 to 20": 10, "20 to 40": 42, "40 to 60": 24, "60 to 80": 11, "80 to 100": 6, "100 to 120": 3, "over 120": 4}, "percent_of_heat_by_branch": {"1": 24, "2": 31, "3": 29, "4": 6, "5": 7, "6": 1, "7 to 12": 1}, "modes_that_carry_the_most_heat": [{"branch": 3, "at": "q = (1/17, 0, 1/13)", "equivalent_wavevectors": 8, "frequency_cm-1": 31, "speed_km_per_s": 4.7, "lifetime_ps": 230, "percent_of_heat": 5.3}, {"branch": 3, "at": "q = (1/17, 0, 0)", "equivalent_wavevectors": 4, "frequency_cm-1": 20, "speed_km_per_s": 4.2, "lifetime_ps": 300, "percent_of_heat": 3.4}, {"branch": 3, "at": "q = (1/17, 1/17, 1/13)", "equivalent_wavevectors": 8, "frequency_cm-1": 35, "speed_km_per_s": 4.3, "lifetime_ps": 170, "percent_of_heat": 2.9}, {"branch": 3, "at": "q = (1/17, 1/17, 0)", "equivalent_wavevectors": 4, "frequency_cm-1": 27, "speed_km_per_s": 4.0, "lifetime_ps": 190, "percent_of_heat": 1.7}, {"branch": 3, "at": "q = (2/17, 1/17, 1/13)", "equivalent_wavevectors": 16, "frequency_cm-1": 50, "speed_km_per_s": 4.2, "lifetime_ps": 50, "percent_of_heat": 1.4}, {"branch": 3, "at": "q = (1/17, 0, 2/13)", "equivalent_wavevectors": 8, "frequency_cm-1": 44, "speed_km_per_s": 4.4, "lifetime_ps": 88, "percent_of_heat": 1.4}, {"branch": 2, "at": "q = (2/17, 1/17, 2/13)", "equivalent_wavevectors": 16, "frequency_cm-1": 31, "speed_km_per_s": 2.6, "lifetime_ps": 140, "percent_of_heat": 1.4}, {"branch": 2, "at": "q = (1/17, 0, 0)", "equivalent_wavevectors": 4, "frequency_cm-1": 13, "speed_km_per_s": 2.8, "lifetime_ps": 250, "percent_of_heat": 1.2}], "heat_capacity_weighted_anharmonic_linewidth_percent_of_frequency": 1.2, "cubic_forces_at_classical_thermal_displacements_percent_of_harmonic": 23, "four_phonon_percent_of_heat_carrying_phonons_scattering": 21, "tunnelling_percent_of_conductivity": 0}, "ground_state": {"method": "r²SCAN+rVV10", "program": "dft", "energy_above_hull_meV_per_atom": 29, "magnetic_order": "antiferromagnetic"}, "notes_on_the_results": {"notes": ["The conductivity is the same in every direction, to within 0.1%.", "The conductivity would be 30% higher without four-phonon scattering, and 1% lower in the relaxation-time approximation.", "Our own correction for the longest sound waves, which phono3py's mesh samples poorly, gives 9% of the conductivity.", "By the fitted force constants, the lowest optical mode at Γ is 72 cm⁻¹, moving the atoms mostly perpendicular to c, with 65% of its kinetic energy on Se, 21% on Mn and 14% on Mg; and the lowest mode of the waves that double the cell, at R, is 47 cm⁻¹, with 68% of its kinetic energy on Se, 18% on Mn and 14% on Mg. A mode can be low because its atoms are heavy, so these shares needn't show which atom is held most loosely.", "A separate calculation of its harmonic spectrum, by frozen waves, found no imaginary mode at its own wavevectors."]}, "run_times": {"this_property": ["Drawing of randomly displaced supercells: 1 s on 4 vCPUs (AMD EPYC).", "r²SCAN+rVV10 single point, 94 runs (spin-polarised): from 10 s (32 atoms, 9 k-points) to 50 s (40 atoms, 12 k-points) on 16 vCPUs (AMD EPYC), summing to 34 min.", "PBEsol+U single point, 2 runs (8 atoms, spin-polarised): 9 s (75 k-points) and 12 s (200 k-points) on 4 vCPUs (AMD EPYC).", "PBEsol+U relaxation (8 atoms, 75 k-points, spin-polarised, 4 steps): 11 s on 4 vCPUs (AMD EPYC).", "PBEsol+U single point with band energies, 2 runs (8 atoms, 200 k-points, spin-polarised): 14 s (bands at 3 k-points) and 33 s (bands at 49 k-points) on 4 vCPUs (AMD EPYC).", "PBEsol+U DFPT permittivity and Born charges with their ground state (8 atoms, 75 k-points, further k-points of its own for the field's response, spin-polarised): 18 s on 16 vCPUs (AMD EPYC).", "phono3py and FourPhonon, phonon Boltzmann transport with three-phonon scattering and randomly sampled four-phonon processes, after a fit of force constants to given forces (4 atoms, 3,757 three-phonon q-points): 2.2 min on 16 vCPUs (AMD EPYC).", "Together these used 9.9 vCPU-hours."]}}